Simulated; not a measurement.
{"property": "core-level binding energies and their shifts (XPS)", "surface": "fluorinated wurtzite ZnO(10-10), with 11.9 F per nm²", "species": "AcOH (acetic acid), adsorbed whole. 1 of its O is bonded to 2 Zn of the surface. It donates 1 hydrogen bond.", "structure_from": "r²SCAN+rVV10 in our DFT code relaxed it, after a search with a learned potential. It's the lowest structure found in which the adsorbate stays whole, and its reactions, which may lead lower, weren't searched for. In that functional it lies at -1.43 eV from the clean slab and the free adsorbate.", "series": ["Core levels after adsorption of AcOH on fluorinated crystalline oxides, changing the oxide", "Core levels after adsorption of AcOH on wurtzite ZnO(10-10), changing how the surface is ended"], "slab": "The slab was cut from the bulk crystal, with 4 bilayers, of which the lowest 2 are held. Some of the top layer's O were each exchanged for two F, at places that were sought with the learned potential PET-MAD and ranked in r²SCAN+rVV10. That layer is an oxyfluoride, with about a quarter of the F below the surface. Its back has the same ending, which is held too. Here its cell has 32 F, 64 Zn, 50 O, 2 C and 4 H in all, on 1.34 nm², which makes 0.75 of the added species per nm². The clean face is metastable, as a rearranged form of a slab of 144 atoms lies about 1.6 eV lower in r²SCAN+rVV10.", "definition": "A binding energy is the energy that takes one electron out of that atom's core shell, with the other electrons relaxed and the nuclei held, as in the main line of an X-ray photoelectron spectrum (XPS). It counts from the clean face's vacuum level, with the substrate's own lines held where they are on the clean face, as spectra are aligned in practice. A measured spectrum counts from the sample's Fermi level, and so lies several eV lower, so it's the distances between the lines here, the substrate's included, that compare with one. A shift is this line less the other, so that a positive one is a higher binding energy. Its initial-state part is the change in the depth of the shell's Kohn–Sham level without a hole, and its final-state part is the rest, which is negative where the hole is better screened. Satellites, multiplets and vibrations are left out.", "method": "Plane-wave PAW DFT in VASP 6.6.1, in r²SCAN, HSE06 and PBEsol, all on that one structure, with a cutoff of 450 eV, real-space projectors, Gaussian smearing of 0.05 eV, the Γ point, and the Coulomb kernel cut off across the vacuum. The PAW files are F, Zn, O, C and H. Each energy is the difference of two self-consistent total energies, with and without the hole (ΔSCF). The hole is spherical and has no spin, and the rest of the core is frozen. The runs have no spin. The electron leaves the slab. Our own classical correction turns the thin slab, with a hole in every cell, into a thick solid with one hole. It treats the hole as a charge in a layered dielectric (after Komsa and Pasquarello, Phys. Rev. Lett. 110, 095505, 2013), whose permittivity is the slab's own answer to a field in r²SCAN. With a hole the bands' fillings are held, with few or no empty bands, so VASP's warnings of too few bands and of their order are expected. The energy is minimised until a step gains under 3 meV, or for at most 16 steps (twice, if those still gain over 30), in PBEsol from the ground state's orbitals, and then in each other functional from the last one's. That aims at the state which grows out of the ground state, though where the hole pulls an empty level down, electrons can drift into it. Charges are Bader's, from critic2, and count the hole's own. They're only a rough guide to a shift, since a hole makes its atom's basin swell, and the border between two atoms of one element moves easily. So a species' gain of Bader electrons overstates what the hole draws from the slab, most of all where its atom is bonded to the surface. A bond here is a distance within about 0.4 Å of the sum of two covalent radii.", "scale": "The calculation gives only differences, so each functional is made to match one measured line of each element, which no shift depends on: O 1s at 539.9 eV in H2O gas (as given by Ozaki et al., 2016); C 1s at 290.84 eV in CH4 gas (as given by Wang and Chong, 2025); Zn 2p3/2 at 1021.8 eV from the Fermi level in zinc (as given by the X-Ray Data Booklet), with HSE06 made to match r²SCAN on ZnMe2 gas instead. ", "known_errors": "Our lab check was on OH, water and small molecules on oxides, half of them on TiO₂. r²SCAN missed 14 measured shifts between two lines of one element in one sample by 0.30 eV on average, or 11% of their mean size (HSE06 by 0.31 eV and PBEsol by 0.29 eV), and by 1.1 at most, and had the right sign in 14 of the 14 of 0.2 eV or more. It missed 4 distances between lines of unlike elements by 0.34 eV on average, or 0.16% (HSE06 by 0.26 eV and PBEsol by 0.53 eV), and by 0.5 at most. That met our own marks. It had no case like this one, with such a species on this sort of substrate, so these values' errors may be larger. The scale of Zn is set in a metallic crystal, and carries over to other materials less well. On such scales r²SCAN's binding energies of gases were off from measurements by -0.1 to +0.1 eV for Sn, -1.2 to -0.3 eV for Ti, -1.1 to -0.3 eV for Cr, +0.3 to +0.4 eV for Fe and +0.2 to +0.9 eV for Co (at most 0.3%), and no other element was tested. A distance between such a line and another element's has that error too, and shifts between like compounds should be surer. On the molecules by which we chose the PAW files, r²SCAN's shifts differed on average from those of all-electron PySCF, whose whole core relaxes, by 0.03 eV for O (2%; 8 molecules; 0.05 eV in the final-state part alone), 0.05 eV for C (1%; 10 molecules; 0.03 eV in the final-state part alone) and 0.14 eV for Zn (6%; 3 molecules; 0.29 eV in the final-state part alone). In tests on a few insulators and semiconductors, a line moved by 0.03 eV on average and 0.16 at most with the holes twice as far apart, at the same coverage (21 holes, in PBEsol); by 0.03 eV on average and 0.10 at most with a thicker slab (9 holes, in PBEsol); by 0.01 eV on average and 0.08 at most with a finer k-mesh (15 holes, in PBEsol); by 0.03 eV on average and 0.13 at most with a cutoff of 600 eV and exact projectors (9 holes, in r²SCAN). Between our thin slabs of one compound, the distance of the substrate's own lines from each other varies by up to about 0.4 eV (0.7 in SrTiO₃). No shift of a surface species from a free molecule was checked against measurements, and such a one also has the error of the face's vacuum level. The lines are for this coverage, and include the field of the species in the other cells. In three PBEsol tests outside metals, a quarter of the coverage moved a line by 0.14 to 0.37 eV, or 14 to 27% of the species' change to the vacuum level. A line also depends on its structure: bonds 0.02 Å shorter moved one molecule's Hf 4f by 0.22 eV.", "substrate": {"about": "Its own lines are of a hole on one atom near the clean slab's middle, which is only 6 Å under its outermost atoms, moved by their initial-state shifts to the mean of that element's atoms there.", "binding_energy_eV": {"Zn 2p3/2": {"r²SCAN": 1027.9, "HSE06": 1028.14, "PBEsol": 1027.7}, "O 1s": {"r²SCAN": 537.17, "HSE06": 537.24, "PBEsol": 537.19}}, "standard_deviation_of_those_atoms'_levels_in_r²SCAN_eV": {"Zn": 0.08, "O": 0.09}, "electronic_permittivity_in_the_slab's_middle_in_r²SCAN": 4.3, "change_of_the_vacuum_level_from_the_clean_face's_in_r²SCAN_eV": -0.57}, "lines": [{"line": "O 1s", "atom": "O1", "which_is": "O in AcOH, bonded to C, and to 2 Zn of the surface", "atoms_like_it_with_itself": 1, "bond_lengths_ang": {"C": [1.27], "surface Zn": [2.12, 2.18]}, "height_over_the_clean_face's_outermost_heavy_atom_ang": -0.7, "binding_energy_eV": {"r²SCAN": 538.77, "HSE06": 538.85, "PBEsol": 538.68}, "shifts": [{"from": "the substrate's own line", "eV": {"r²SCAN": 1.6, "HSE06": 1.61, "PBEsol": 1.49}, "initial-state_part_in_r²SCAN_eV": 0.3, "final-state_part_in_r²SCAN_eV": 1.3}, {"from": "free AcOH's O bonded to C", "eV": {"r²SCAN": 0.59, "HSE06": 0.66, "PBEsol": 0.42}, "initial-state_part_in_r²SCAN_eV": 2.43, "final-state_part_in_r²SCAN_eV": -1.84}], "in_r²SCAN": {"bader_charge_without_and_with_the_hole_e": [-1.26, -0.75], "species'_gain_of_bader_electrons_with_the_hole": 0.21, "correction_for_the_hole's_images_already_included_eV": 2.73}}, {"line": "C 1s", "atom": "C2", "which_is": "C in AcOH, bonded to 2 O and C", "atoms_like_it_with_itself": 1, "bond_lengths_ang": {"O": [1.27, 1.28], "C": [1.48]}, "height_over_the_clean_face's_outermost_heavy_atom_ang": 0.4, "doubt": "Its energy was slow to settle, probably as electrons drifted into a level that the hole pulls down. So every functional's value may include some or all of that transfer, and a measured line may be split, or lie higher. ", "binding_energy_eV": {"r²SCAN": 295.5, "HSE06": 295.94, "PBEsol": 295.2}, "shifts": [{"from": "free AcOH's C bonded to 2 O and C", "eV": {"r²SCAN": 0.24, "HSE06": 0.46, "PBEsol": 0.03}, "initial-state_part_in_r²SCAN_eV": 2.04, "final-state_part_in_r²SCAN_eV": -1.8}], "in_r²SCAN": {"bader_charge_without_and_with_the_hole_e": [1.6, 0.45], "species'_gain_of_bader_electrons_with_the_hole": 0.26, "correction_for_the_hole's_images_already_included_eV": 2.78}}, {"line": "O 1s", "atom": "O3", "which_is": "O in AcOH, bonded to H and C", "atoms_like_it_with_itself": 1, "bond_lengths_ang": {"H": [1.08], "C": [1.28]}, "hydrogen_bonds": ["donated to O, 1.39 Å from the H"], "height_over_the_clean_face's_outermost_heavy_atom_ang": 0.5, "binding_energy_eV": {"r²SCAN": 539.39, "HSE06": 539.49, "PBEsol": 539.24}, "shifts": [{"from": "the substrate's own line", "eV": {"r²SCAN": 2.21, "HSE06": 2.24, "PBEsol": 2.05}, "initial-state_part_in_r²SCAN_eV": 0.61, "final-state_part_in_r²SCAN_eV": 1.6}, {"from": "free AcOH's O bonded to H and C", "eV": {"r²SCAN": -0.75, "HSE06": -0.66, "PBEsol": -0.9}, "initial-state_part_in_r²SCAN_eV": 1.12, "final-state_part_in_r²SCAN_eV": -1.87}], "in_r²SCAN": {"bader_charge_without_and_with_the_hole_e": [-1.23, -0.71], "species'_gain_of_bader_electrons_with_the_hole": 0.21, "correction_for_the_hole's_images_already_included_eV": 2.78}}, {"line": "C 1s", "atom": "C4", "which_is": "C in AcOH, bonded to 3 H and C", "atoms_like_it_with_itself": 1, "bond_lengths_ang": {"H": [1.09, 1.09, 1.09], "C": [1.48]}, "height_over_the_clean_face's_outermost_heavy_atom_ang": 1.7, "binding_energy_eV": {"r²SCAN": 291.5, "HSE06": 291.63, "PBEsol": 291.34}, "shifts": [{"from": "free AcOH's C bonded to 3 H and C", "eV": {"r²SCAN": -0.08, "HSE06": 0.02, "PBEsol": -0.22}, "initial-state_part_in_r²SCAN_eV": 1.04, "final-state_part_in_r²SCAN_eV": -1.12}], "in_r²SCAN": {"bader_charge_without_and_with_the_hole_e": [0.04, -1.11], "species'_gain_of_bader_electrons_with_the_hole": 0.13, "correction_for_the_hole's_images_already_included_eV": 3.0}}, {"line": "Zn 2p3/2", "atom": "Zn5", "which_is": "surface Zn bonded to 2 O and 2 F, and to O of the species", "atoms_like_it_with_itself": 1, "bond_lengths_ang": {"O": [1.91, 2.01], "F": [1.99, 2.04], "species O": [2.18]}, "height_over_the_clean_face's_outermost_heavy_atom_ang": -2.6, "binding_energy_eV": {"r²SCAN": 1028.37, "HSE06": 1028.62, "PBEsol": 1028.1}, "shifts": [{"from": "the substrate's own line", "eV": {"r²SCAN": 0.47, "HSE06": 0.48, "PBEsol": 0.4}, "initial-state_part_in_r²SCAN_eV": -0.02, "final-state_part_in_r²SCAN_eV": 0.49}], "in_r²SCAN": {"bader_charge_without_and_with_the_hole_e": [1.37, 1.98], "correction_for_the_hole's_images_already_included_eV": 2.48}}, {"line": "Zn 2p3/2", "atom": "Zn6", "which_is": "surface Zn bonded to 3 F and O, and to O of the species", "atoms_like_it_with_itself": 1, "bond_lengths_ang": {"F": [1.96, 1.98, 2.16], "O": [2.06], "species O": [2.12]}, "height_over_the_clean_face's_outermost_heavy_atom_ang": -1.3, "binding_energy_eV": {"r²SCAN": 1028.39, "HSE06": 1028.63, "PBEsol": 1028.1}, "shifts": [{"from": "the substrate's own line", "eV": {"r²SCAN": 0.49, "HSE06": 0.49, "PBEsol": 0.41}, "initial-state_part_in_r²SCAN_eV": -0.45, "final-state_part_in_r²SCAN_eV": 0.94}], "in_r²SCAN": {"bader_charge_without_and_with_the_hole_e": [1.47, 2.08], "correction_for_the_hole's_images_already_included_eV": 2.58}}], "agreement_of_the_functionals": {"shifts_whose_sign_they_agree_on": 6, "shifts_whose_sign_they_disagree_on": 0, "other_shifts_within_0.1_eV_of_zero_in_one_or_more": 2, "their_mean_span": "0.20 eV, or 25% of the shifts' mean size"}, "clean_face's_top_atoms'_binding_energies_in_r²SCAN_eV": ["Zn bonded to 2 O and 2 F, 1.2 Å deep: 1028.17", "O bonded to 3 Zn, 1.8 Å deep: 536.53", "Zn bonded to 3 F and O, 1.4 Å deep: 1028.73", "Zn bonded to 3 O and F, 2.6 Å deep: 1027.94", "O bonded to 4 Zn, 2.6 Å deep: 536.99"], "structure": {"about": "In Å, with z along the outward normal. The atoms with lines are numbered, and the rest of the species and the slab's nearest atoms follow.", "cell_ang": [[12.903, 0.0, 0.0], [0.0, 10.392, 0.0], [0.0, 0.0, 26.0]], "atoms": ["O1 0.00 0.00 0.00", "C2 0.56 -0.14 1.13", "O3 1.76 -0.56 1.25", "C4 -0.20 0.14 2.38", "Zn5 0.93 -0.61 -1.88", "Zn6 -0.68 1.92 -0.57", "H 0.48 0.26 3.22", "H -0.84 -0.73 2.56", "H -0.85 1.00 2.25", "H 2.16 -0.81 0.28", "O 2.52 -1.23 -1.00", "F -2.13 2.16 0.73", "F 1.08 2.36 0.23", "F -0.79 -1.62 -1.74", "O 0.91 -1.06 -3.84", "F 0.75 1.39 -2.21", "O -2.24 1.47 -1.84", "F -0.69 3.96 -1.27", "Zn 2.76 -3.15 -0.56", "Zn 3.96 -0.37 -1.90", "F 0.96 -3.41 0.13", "Zn -3.65 2.17 -0.48", "Zn -2.43 -0.44 -1.97", "F 4.28 -3.16 0.67", "Zn 0.85 -2.99 -4.02", "F -2.10 -3.05 0.65", "Zn 2.53 -0.45 -4.77", "Zn -0.78 -0.48 -4.72", "F 0.64 -3.95 -2.29", "Zn 1.07 4.48 -2.00", "Zn -0.78 -3.36 -0.73", "Zn 2.89 2.53 -0.42", "Zn 0.86 2.13 -4.06", "Zn -2.33 2.10 -3.69"]}, "run_times": ["the ground state of a slab in VASP, in PBEsol and then r²SCAN and then HSE06, with its answer to a field (152 atoms): 4,852 s on 16 vCPUs (AMD EPYC).", "a core hole of a slab in VASP, in PBEsol and then r²SCAN and then HSE06, 6 runs (152 atoms): 2,358 to 3,983 s each on 16 vCPUs (AMD EPYC, Intel Xeon)."]}